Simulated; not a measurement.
{"formula": "Sc2HfAl6", "space_group": "P6/mmm", "property": "plasma frequency and Fermi velocity", "method": {"name": "r²SCAN", "program": "The DFT code and BoltzTraP2 26.3.1", "known_error": "In our tests on 28 metals, its plasma frequencies missed the measured ones by 13% in the median and were mostly too high, most of all in the magnets Fe and FeSn, at 1.7 and 2.6 times the measured."}, "notes": ["BoltzTraP2 interpolated the bands from 132 irreducible k-points. The sums over the Fermi surface are at 300 K, without spin–orbit coupling. The plasma frequency is Drude's, unscreened. All electrons are taken to have one mean free path λ, which isn't calculated. Correlations that make electrons heavier are left out."], "structure": {"cell": {"a": 7.687, "c": 3.146}, "sites": [["Sc", "2c", "1/3", "2/3", 0], ["Hf", "1a", 0, 0, 0], ["Al", "6k", 0.3329, 0, 0.5]], "relaxed_in": "r²SCAN", "starting_structure": "a calculated one from the Alexandria database"}, "values": {"plasma_frequency_eV": 4.38, "rms_fermi_velocity_1e5_m_per_s": 6.54, "resistivity_times_mean_free_path_1e-16_ohm_m2": 17.3, "lowest_plasma_frequency_eV": 3.01, "highest_plasma_frequency_eV": 6.27, "resistivity_times_mean_free_path_along_best_axis_1e-16_ohm_m2": 8.88, "resistivity_times_mean_free_path_along_worst_axis_1e-16_ohm_m2": 32.6}, "ground_state": {"method": "r²SCAN", "program": "dft", "energy_above_hull_meV_per_atom": 53, "magnetic_order": "none"}, "notes_on_the_results": {"notes": ["The plasma frequency is 3.01 eV in the ab plane and 6.27 along c, with a root mean square of 4.38. On their own k-mesh, these sums have 0.31 states per eV and atom at the Fermi level.", "The resistivity times λ is 32.6 × 10⁻¹⁶ Ω m² in the ab plane and 8.88 along c, with a harmonic mean of 17.3."]}, "run_times": {"this_property": ["r²SCAN single point with band energies, 2 runs (9 atoms, 325 k-points): 11 s (bands at 56 k-points) and 11 s (bands at 132 k-points) on 4 vCPUs (AMD EPYC).", "r²SCAN single point with band energies (9 atoms, 325 k-points, bands at 320 k-points): 8 s on 16 vCPUs (AMD EPYC).", "BoltzTraP2, band interpolation and Boltzmann transport, 2 runs (9 atoms, 7 bands): 9 s (56 irreducible k-points) and 11 s (132 irreducible k-points) on 4 vCPUs (AMD EPYC).", "Together these used 4.9 vCPU-minutes."]}}